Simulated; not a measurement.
{"formula": "YScZn2", "space_group": "Fm-3m", "property": "orbital make-up of the electronic states", "method": {"name": "r²SCAN, with Löwdin's projections of the states", "program": "our DFT code", "known_error": "In our tests on 61 crystals, our DFT code and VASP agreed within 0.05 eV on a centre and 1 point on a share nine times in ten, but another choice of orbitals often changes a share by 10 to 60% of itself, and typically moves a centre by 0.1 eV, or by 0.3 for an early metal's d and 0.7 for a metal's p."}, "notes": ["Our DFT code projects the states on free atoms' orbitals, made orthogonal by Löwdin's method, and our own script averages over energy, so counts and shares are approximate.", "A shell's centre is the mean energy of the middle 80% of its filled states, over all its element's atoms, and its marks are the means around their 10% and 90% points. Its count includes its share of the bonds, so a formally empty shell has one too.", "In our tests against measurement (in arXiv:1505.05245 and arXiv:2007.11150), r²SCAN put the d states of Zn and Cd 1.6 to 3.2 eV too high.", "Energies are from the Fermi level, and states are counted down to −17 eV. A shell may have gaps between its marks, so its centre is a mean and needn't be a level. Weight in a distant band can pull a mark far out, and the centre too.", "Densities of states are of both spins, and are converged to about 5%, except beside narrow peaks and in dips. Those at the Fermi level are averaged over about 0.1 eV, so beside a steep edge they take in its tail.", "The rest of the states lies in shells that aren't named, such as most elements' outer s, or in no orbital, as between the atoms. Most metals' empty p shells aren't projected on, so their neighbours' counts and shares take in part of that weight.", "The d shells of Y and Sc are wide enough to take in part of the neighbours' states, so their weight in the filled states and at the Fermi level can be too high."], "structure": {"cell": {"a": 6.904}, "sites": [["Y", "4a", 0, 0, 0], ["Sc", "4b", 0.5, 0.5, 0.5], ["Zn", "8c", 0.25, 0.25, 0.25]], "relaxed_in": "r²SCAN", "starting_structure": "a calculated one from the Alexandria database"}, "values": {"filled_shells": {"Y 4d": {"electrons_per_atom": 2.8, "centre_eV": -1.85, "lower_mark_eV": -4.9, "upper_mark_eV": -0.3}, "Sc 3d": {"electrons_per_atom": 1.9, "centre_eV": -1.45, "lower_mark_eV": -4.4, "upper_mark_eV": -0.2}, "Zn 3d": {"electrons_per_atom": 9.9, "centre_eV": -7.21, "lower_mark_eV": -7.3, "upper_mark_eV": -7.1}}, "states_at_the_fermi_level_per_eV_per_atom": 0.85, "mean_states_per_eV_per_atom_in_ranges_from_the_fermi_level": {"−1.5 to 0 eV": 0.68, "−0.3 to 0 eV": 0.69, "0 to 0.3 eV": 0.92, "0 to 1.5 eV": 0.85}, "shares_at_the_fermi_level_percent": {"Sc 3d": 47, "Y 4d": 32, "Zn 3d": 1, "the rest": 20}, "states_at_the_fermi_level_per_eV_per_atom_of_its_element": {"Y 4d": 1.11, "Sc 3d": 1.59, "Zn 3d": 0.021}}, "ground_state": {"method": "r²SCAN", "program": "our DFT code", "energy_above_hull_meV_per_atom": 15, "magnetic_order": "none"}, "notes_on_the_results": {"notes": ["Within 1.5 eV of the Fermi level the density of states, per eV and atom and averaged over about 0.1 eV, is highest (1.60) at +1.25 eV. Within 1.5 eV of the Fermi level it is lowest (0.24) at +0.75 eV."]}, "run_times": {"this_property": ["Our DFT code, r²SCAN single point with density of states (4 atoms, 9×9×9 k-mesh, 17×17×17 k-mesh for the density of states): 9 s on 4 vCPUs (AMD EPYC)."]}}